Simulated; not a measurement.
{"formula": "TaCo4Zn", "space_group": "F-43m", "property": "orbital make-up of the electronic states", "method": {"name": "r²SCAN, with Löwdin's projections of the states", "program": "our DFT code", "known_error": "In our tests on 61 crystals, our DFT code and VASP agreed within 0.05 eV on a centre and 1 point on a share nine times in ten, but another choice of orbitals often changes a share by 10 to 60% of itself, and typically moves a centre by 0.1 eV, or by 0.3 for an early metal's d and 0.7 for a metal's p."}, "notes": ["Our DFT code projects the states on free atoms' orbitals, made orthogonal by Löwdin's method, and our own script averages over energy, so counts and shares are approximate.", "A shell's centre is the mean energy of the middle 80% of its filled states, over all its element's atoms, and its marks are the means around their 10% and 90% points. Its count includes its share of the bonds, so a formally empty shell has one too.", "In our tests against measurement (in arXiv:1505.05245 and arXiv:2007.11150), r²SCAN put the d states of Zn and Cd 1.6 to 3.2 eV too high.", "Energies are from the Fermi level, and states are counted down to −12 eV, or −17 for Ta 5d and Zn 3d. A shell may have gaps between its marks, so its centre is a mean and needn't be a level. Weight in a distant band can pull a mark far out, and the centre too.", "Densities of states are of both spins, and are converged to about 5%, except beside narrow peaks and in dips. Those at the Fermi level are averaged over about 0.1 eV, so beside a steep edge they take in its tail.", "The rest of the states lies in shells that aren't named, such as most elements' outer s, or in no orbital, as between the atoms. Most metals' empty p shells aren't projected on, so their neighbours' counts and shares take in part of that weight.", "These states are calculated without spin–orbit coupling, which would split Ta 5d.", "The remaining notes are on the crystal's structure and ground state.", "r²SCAN puts the magnetic metals Cr, Fe and Co too low in energy beside many of their compounds, so one that has been made can seem unstable, most of all where that element is among its competing phases.", "r²SCAN can give a metal moments that are too large, or that the real one lacks, and can choose the wrong order."], "values": {"filled_shells": {"Ta 5d": {"electrons_per_atom": 4.3, "centre_eV": -3.11, "lower_mark_eV": -5.9, "upper_mark_eV": -0.9}, "Co 3d": {"electrons_per_atom": 7.8, "centre_eV": -2.8, "lower_mark_eV": -4.8, "upper_mark_eV": -0.8}, "Zn 3d": {"electrons_per_atom": 9.9, "centre_eV": -7.59, "lower_mark_eV": -7.7, "upper_mark_eV": -7.1}}, "states_at_the_fermi_level_per_eV_per_atom": 1.04, "mean_states_per_eV_per_atom_in_ranges_from_the_fermi_level": {"−1.5 to 0 eV": 0.83, "−0.3 to 0 eV": 1.0, "0 to 0.3 eV": 1.0, "0 to 1.5 eV": 0.97}, "shares_at_the_fermi_level_percent": {"Co 3d": 80, "Ta 5d": 10, "the rest": 10}, "states_at_the_fermi_level_per_eV_per_atom_of_its_element": {"Ta 5d": 0.61, "Co 3d": 1.25, "Zn 3d": 0.015}}, "structure": {"cell": {"a": 6.65}, "sites": [["Ta", "4a", 0, 0, 0], ["Co", "16e", 0.6254, 0.6254, 0.6254], ["Zn", "4c", 0.25, 0.25, 0.25]], "relaxed_in": "r²SCAN", "starting_structure": "a calculated one from the Alexandria database"}, "ground_state": {"method": "r²SCAN", "program": "our DFT code", "energy_above_hull_meV_per_atom": 105, "magnetic_order": "ferromagnetic"}, "notes_on_the_results": {"notes": ["Within 1.5 eV of the Fermi level the density of states, per eV and atom and averaged over about 0.1 eV, is highest (1.42) at −1.30 eV. It stays above half of that from −1.53 to −1.12 eV, which reaches beyond those 1.5 eV. Within 1.5 eV of the Fermi level it is lowest (0.56) at −1.00 eV."]}, "run_times": {"this_property": ["Our DFT code, r²SCAN single point with density of states (6 atoms, 9×9×9 k-mesh, 17×17×17 k-mesh for the density of states, spin-polarised): 59 s on 4 vCPUs (AMD EPYC)."]}}